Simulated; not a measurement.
{"formula": "Ni2RuRh", "space_group": "I-4m2", "property": "magnetic ground state among collinear orders", "method": {"name": "r²SCAN", "program": "dft", "known_error": "On metals of V to Ni other than oxides and halides in our tests, it told rightly whether a magnet has a net moment or is an antiferromagnet in 82 of 96, made strong magnets' net moments 14% too large on average, and gave moments to 13 of 22 that have no magnetic order. Its competing phases and elements may have used any of our builds. Put on one zero, their energies agreed within 0.13 meV per atom in nine of ten, but about one magnetic run in fifty ended in another state."}, "values": {"magnetic_order": "none", "kind_of_order_is_decided_in_this_method": true, "net_moment_μB_per_formula_unit": 0.0}, "structure": {"cell": {"a": 3.594, "c": 7.464}, "sites": [["Ni", "2a", 0, 0, 0], ["Ni", "2c", 0, 0.5, 0.25], ["Ru", "2b", 0, 0, 0.5], ["Rh", "2d", 0, 0.5, 0.75]], "relaxed_in": "r²SCAN", "starting_structure": "a calculated one from the Alexandria database"}, "ground_state": {"method": "r²SCAN", "program": "dft", "energy_above_hull_meV_per_atom": 74}, "notes_on_the_results": {"notes": ["No lower state came from starting with parallel or opposed spins."]}}